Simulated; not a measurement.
{"formula": "BaSc2Se4", "space_group": "Pnma", "property": "refractive index and optical absorption", "method": {"name": "r²SCAN+rVV10 by independent particles, moved to HSE06's gap, without excitons, local fields, phonons or spin–orbit coupling", "program": "dft", "known_error": "In our tests on 54 crystals with direct gaps over 1.2 eV, it missed the refractive index measured below the gap by 3% on average, while Abbe numbers were about a quarter too high, and absorption near the edge was often only half the measured."}, "notes": ["The onsets share the error of HSE06's gap. In our tests on 150 semiconductors to which it gave 1 to 4 eV, HSE06 missed the measured gap by 0.3 eV on average, and was up to about 1 eV too narrow in ionic ones.", "The remaining notes are on the crystal's structure and ground state.", "The gap in r²SCAN+rVV10 is typically 20 to 30% too narrow, by our tests."], "caution": "Some of these results are doubtful; see the notes after them.", "structure": {"cell": {"a": 12.41, "b": 3.99, "c": 14.486}, "sites": [["Ba", "4c", 0.239, 0.25, 0.1679], ["Sc", "4c", 0.0604, 0.25, 0.3923], ["Sc", "4c", 0.0781, 0.25, 0.9015], ["Se", "4c", 0.0834, 0.25, 0.5748], ["Se", "4c", 0.2955, 0.25, 0.85], ["Se", "4c", 0.3797, 0.25, 0.5236], ["Se", "4c", 0.474, 0.25, 0.2837]], "relaxed_in": "r²SCAN+rVV10", "starting_structure": "a calculated one from the Alexandria database"}, "values": {"refractive_index_at_long_wavelengths": 2.68, "electronic_permittivity": 7.16, "refractive_index_at_589_nm": 3.0, "refractive_index_at_589_nm_by_polarisation": {"along a": 2.93, "along b": 3.05, "along c": 3.01}, "birefringence_at_long_wavelengths": 0.082, "birefringence_at_589_nm": 0.126, "abbe_number": null, "onset_of_direct_absorption_at_1_per_μm_eV": 2.37, "onset_above_band_gap_eV": 0.63, "onset_of_direct_absorption_at_10_per_μm_eV": 2.92, "direct_absorption_at_589_nm_per_μm": 0.16, "efficiency_of_an_ideal_solar_cell_0.5_μm_thick_by_direct_absorption_percent": 12.3}, "ground_state": {"method": "r²SCAN+rVV10", "program": "dft", "energy_above_hull_meV_per_atom": 0, "magnetic_order": "none"}, "notes_on_the_results": {"notes": ["Every transition is moved up by 0.49 eV, which makes the least direct gap 1.75 eV, as in HSE06. That is also its band gap.", "The transition across r²SCAN+rVV10's least direct gap, at Γ, is forbidden or nearly so: its Kane energy 2|p|²/m is under 0.01 eV. The first transition at that point whose mean Kane energy is 1 eV or more lies 1.00 eV higher.", "Direct absorption that is under 1 per μm, but can still matter in a thick piece, begins at the least direct gap of 1.75 eV.", "Some polarisation reaches 1 per μm at 2.27 eV, and at 2.44 eV all of them do, a spread of 0.17 eV. By axis, it is first reached at 2.31 eV along a, 2.44 eV along b and 2.27 eV along c.", "Up to 9 eV, the mean ε₂, smoothed by 0.1 eV, has peaks of 9.8 at 3.6 eV and 7.9 at 5.6 eV.", "Light of 589 nm lies above the direct gap, so the index there is the real part of a complex one, which we haven't tested and which can change fast with the wavelength. The mean index rises by 0.3564 from 656 to 486 nm, for an Abbe number of 5.6, which doesn't count, since the crystal absorbs at or near those wavelengths.", "Sunlight (AM1.5G) offers 21.1 mA/cm² above the band gap of 1.75 eV, of which a film 500 nm thick on a mirror, with no reflection at its front, absorbs 9.3. With only the radiative loss of a perfect absorber with that gap, a film's efficiency would be 12.3%.", "Spin–orbit coupling, which is left out, narrows the band gap by 0.10 eV, and may move the onsets by as much."]}, "run_times": {"this_property": ["HSE06 single point with band energies (28 atoms, 12 k-points, bands at 3 k-points): 40 s on 32 vCPUs (AMD EPYC).", "r²SCAN+rVV10 single point with independent-particle optics (28 atoms, 24 k-points, 382 bands, k·p interpolation between the k-points): 4.6 min on 4 vCPUs (AMD EPYC).", "r²SCAN+rVV10 single point with independent-particle optics (28 atoms, 24 k-points, 1 k-point for the optics, 102 empty bands): 37 s on 16 vCPUs (AMD EPYC).", "Together these used 49 vCPU-minutes."]}}